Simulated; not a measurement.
{"formula": "MgP4O11", "space_group": "P2_1/c", "property": "large polarons", "method": {"name": "r²SCAN, by Fröhlich's model and Feynman's solution of it, from the band masses, the Born charges and the vibrations at Γ", "program": "dft", "known_error": "In our tests on six simple semiconductors and halides, the electrons' coupling lay within 20% of the value that follows from measurements in five (listed by Devreese, arXiv:cond-mat/0004497) and was half of it in CuCl (whose measured phonon we took from memory), and holes, edges of d or f bands and compounds of Pb, Bi or Po weren't tested."}, "notes": ["Masses are in electron masses, at the polar phonons' energy from each band edge, and α is the Fröhlich coupling. The model leaves out short-range forces, which can trap a carrier whatever its α.", "Here k is in the reciprocal vectors of the cell that is given.", "The remaining notes are on the crystal's structure and ground state.", "The gap in r²SCAN is typically 20 to 30% too narrow, by our tests."], "caution": "Some of these results are doubtful; see the notes after them.", "structure": {"cell": {"a": 5.367, "b": 22.275, "c": 7.466, "beta": 110.93}, "sites": [["Mg", "4e", 0.0012, 0.114, 0.1343], ["P", "4e", 0.306, 0.5712, 0.8062], ["P", "4e", 0.3296, 0.1788, 0.5565], ["P", "4e", 0.3962, 0.5358, 0.2013], ["P", "4e", 0.4018, 0.1947, 0.9704], ["O", "4e", 0.0749, 0.5741, 0.6291], ["O", "4e", 0.095, 0.1559, 0.4023], ["O", "4e", 0.1946, 0.1811, 0.0504], ["O", "4e", 0.2101, 0.5467, 0.3011], ["O", "4e", 0.2281, 0.5448, 0.9723], ["O", "4e", 0.2599, 0.1941, 0.737], ["O", "4e", 0.344, 0.6624, 0.4775], ["O", "4e", 0.3442, 0.066, 0.2529], ["O", "4e", 0.4211, 0.6357, 0.8775], ["O", "4e", 0.4425, 0.0367, 0.7013], ["O", "4e", 0.4714, 0.2343, 0.5058]], "relaxed_in": "r²SCAN", "starting_structure": "a measured one from the Crystallography Open Database"}, "values": {"electron_frohlich_coupling": 2.09, "electron_polaron_binding_meV": 185, "electron_polaron_mass_m_e": 0.84, "hole_frohlich_coupling": 9.55, "hole_polaron_binding_meV": null, "hole_polaron_mass_m_e": null, "mean_longitudinal_polar_phonon_meV": 87}, "ground_state": {"method": "r²SCAN", "program": "dft", "energy_above_hull_meV_per_atom": 0, "magnetic_order": "none"}, "notes_on_the_results": {"notes": ["ε∞ is 2.35 and ε₀ is 4.75, and 1/ε∞ − 1/ε₀, as a mean over directions, is 0.214. The longitudinal polar modes that screen most lie between 46 and 171 meV. One mean stands for them only roughly.", "Electrons, at Γ: the conductivity mass is 0.56, and α uses ⟨√m⟩² = 0.56. Summed over the polar modes, α is 2.09, and with a mean phonon of 86 meV the length √(ħ/2mω) is 8.8 Å. The polaron is bound by 185 meV, and its mass is 0.84.", "Holes, at the zone-boundary point k = (0, 0, 0.5): the conductivity mass is 5.5, and α uses ⟨√m⟩² = 11, over 4 bands. Summed over the polar modes, α is 9.55, and with a mean phonon of 89 meV the length √(ħ/2mω) is 1.9 Å. The polaron is bound by 1110 meV, and its mass is 8000. With the band's anisotropy, the coupling is taken to add to the polaron's mass as α = 17.18 would in a round band. The bands' mixing, which is left out, would make the polaron heavier. By direction and band, the masses run from about 1.6 to 320 or more, so one mass stands for them only roughly. The polaron's binding and mass count as no value, since so strongly coupled a carrier may well trap itself and hop, which a large polaron's model doesn't describe. At Γ the valence bands are within 0.02 eV of this edge, which a parabola with that conductivity mass wouldn't be, so the holes' values are rough."]}, "run_times": {"this_property": ["r²SCAN DFPT Γ-point phonons, permittivity and Born charges with their ground state (64 atoms, 15 k-points, further k-points of its own for the field's response): 6.0 min on 16 vCPUs (AMD EPYC).", "r²SCAN single point with band energies, 2 runs (64 atoms, 15 k-points, bands at 105 k-points): 83 to 87 s each on 16 vCPUs (AMD EPYC).", "Together these used 2.4 vCPU-hours."]}}